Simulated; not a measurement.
{"formula": "NdEr3S6", "space_group": "P2_1/m", "property": "orbital make-up of the electronic states", "method": {"name": "r²SCAN, with Löwdin's projections of the states", "program": "our DFT code", "known_error": "In our tests on 61 crystals, our DFT code and VASP agreed within 0.05 eV on a centre and 1 point on a share nine times in ten, but another choice of orbitals often changes a share by 10 to 60% of itself, and typically moves a centre by 0.1 eV, or by 0.3 for an early metal's d and 0.7 for a metal's p."}, "notes": ["Our DFT code projects the states on free atoms' orbitals, made orthogonal by Löwdin's method, and our own script averages over energy, so counts and shares are approximate.", "A shell's centre is the mean energy of the middle 80% of its filled states, over all its element's atoms, and its marks are the means around their 10% and 90% points. Its count includes its share of the bonds, so a formally empty shell has one too.", "Energies are from the valence-band top, and states are counted down to −17 eV. A shell may have gaps between its marks, so its centre is a mean and needn't be a level. Weight in a distant band can pull a mark far out, and the centre too.", "The shares of the highest filled and the lowest empty state are means over any states that are degenerate with them. Those within 0.3 eV can differ, since a flatter band nearby can outweigh that state.", "The rest of the states lies in shells that aren't named, such as most elements' outer s, or in no orbital, as between the atoms. Most metals' empty p shells aren't projected on, so their neighbours' counts and shares take in part of that weight.", "The d shells of Nd and Er are wide enough to take in part of the neighbours' states, so their weight in the filled states can be too high.", "The remaining notes are on the crystal's structure and ground state.", "Nd and Er are calculated as trivalent, with their 4f electrons held in the core, so those moments and levels are left out. Their PAW files are pslibrary's, regenerated with an added f projector that was set by agreement with VASP.", "The gap in r²SCAN is typically 20 to 30% too narrow, by our tests."], "structure": {"cell": {"a": 10.992, "b": 3.952, "c": 11.262, "beta": 108.85}, "sites": [["Nd", "2e", 0.0492, 0.25, 0.1952], ["Er", "2e", 0.1614, 0.25, 0.5868], ["Er", "2e", 0.4412, 0.25, 0.3328], ["Er", "2e", 0.6801, 0.25, 0.0019], ["S", "2e", 0.1186, 0.25, 0.9635], ["S", "2e", 0.3944, 0.25, 0.5584], ["S", "2e", 0.4777, 0.25, 0.1117], ["S", "2e", 0.7343, 0.25, 0.7719], ["S", "2e", 0.8027, 0.25, 0.2513], ["S", "2e", 0.9182, 0.25, 0.5932]], "relaxed_in": "r²SCAN", "starting_structure": "a calculated one from the Materials Project"}, "values": {"filled_shells": {"Nd 5d": {"electrons_per_atom": 1.8, "centre_eV": null, "lower_mark_eV": null, "upper_mark_eV": -1.1}, "Er 5d": {"electrons_per_atom": 1.8, "centre_eV": null, "lower_mark_eV": null, "upper_mark_eV": -1.3}, "S 3p": {"electrons_per_atom": 4.7, "centre_eV": -2.22, "lower_mark_eV": -3.7, "upper_mark_eV": -0.9}}, "shares_within_0.3_eV_of_the_valence_band_top_percent": {"S 3p": 93, "Er 5d": 3, "Nd 5d": 1, "the rest": 3}, "shares_within_0.3_eV_of_the_conduction_band_bottom_percent": {"Nd 5d": 43, "Er 5d": 39, "S 3p": 12, "the rest": 6}, "shares_of_the_highest_filled_state_percent": {"S 3p": 97, "the rest": 3}, "shares_of_the_lowest_empty_state_percent": {"Nd 5d": 41, "Er 5d": 39, "S 3p": 13, "the rest": 6}}, "ground_state": {"method": "r²SCAN", "program": "our DFT code", "energy_above_hull_meV_per_atom": 0, "magnetic_order_without_4f_moments": "none"}, "notes_on_the_results": {"notes": ["Part of Nd 5d lies far down, among the s bands, which pull its lower mark down to −10.9 eV, and can pull its centre too, which comes out at −3.32 eV, so neither is given as a value.", "Part of Er 5d lies far down, among the s bands, which pull its lower mark down to −11.9 eV, and can pull its centre too, which comes out at −3.72 eV, so neither is given as a value."]}, "run_times": {"this_property": ["Our DFT code, r²SCAN single point with density of states (20 atoms, 63 k-points, 504-point k-mesh for the density of states): 58 s on 16 vCPUs (AMD EPYC)."]}}